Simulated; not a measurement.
{"formula": "Ba4SnSb", "space_group": "I4_1/amd", "property": "relaxed structure and formation energy", "method": {"name": "r²SCAN", "program": "dft", "known_error": "On alloys and other crystals with few anions or none in our tests, it missed measured formation enthalpies by 0.05 eV per atom and volumes by 1.5% on average. Its competing phases and elements may have used any of our builds. Put on one zero, their energies agreed within 0.13 meV per atom in nine of ten, but about one magnetic run in fifty ended in another state."}, "notes": ["A learned potential took the relaxation's first steps, and DFT finished it. No distortion of lower symmetry was looked for, except any that an order of spins or orbitals brings, so the crystal may be unstable against one.", "The values with spin–orbit coupling rest on a further run, with no atom moved and the spins started along c. All the others leave it out.", "The hull is built from a list of measured and predicted phases of these elements, in the same method. Most of those were relaxed by a learned potential and then loosely by DFT, which in a few left the potential's cell as it was.", "The states at the Fermi level are averaged over about 0.1 eV.", "The formation energy is relative to bcc Ba, grey Sn and rhombohedral Sb.", "Our list of phases has no other structure of this formula, so none was compared.", "r²SCAN puts grey tin, the reference for Sn, about 0.1 eV per atom too far below white tin, the metal (against the real difference in Mehl et al., arXiv:2010.07168). So a metal's formation energy can be about 0.1 eV too high for each Sn atom, as our fit to measured intermetallics also finds, with a wide scatter. That changes its energy above the hull only where elemental Sn is a competing phase."], "caution": "Some of these results are doubtful; see the notes after them.", "structure": {"origin_choice": 2, "cell": {"a": 8.329, "c": 16.69}, "sites": [["Ba", "16f", 0.2478, 0, 1], ["Sn", "4a", 0, 0.75, 0.125], ["Sb", "4b", 0, 0.25, 0.375]], "relaxed_in": "r²SCAN", "before_relaxation": {"source": "a calculated one from the Alexandria database", "space_group": "I4_1/amd", "origin_choice": 2, "cell": {"a": 8.371, "c": 16.757}, "sites": [["Ba", "16f", 0.2476, 0, 1], ["Sn", "4a", 0, 0.75, 0.125], ["Sb", "4b", 0, 0.25, 0.375]]}}, "values": {"formation_energy_eV_per_atom": -0.917, "energy_above_hull_meV_per_atom": 25, "cohesive_energy_eV_per_atom": 3.24, "band_gap_eV": 0.0, "states_at_fermi_level_per_eV_per_atom": 0.33, "unenhanced_sommerfeld_coefficient_mJ_per_K2_per_mol_of_atoms": 0.77, "density_g_per_cm3": 4.53, "volume_Å3_per_atom": 48.25, "magnetic_order": "ferromagnetic", "kind_of_order_is_decided_in_this_method": true, "net_moment_μB_per_formula_unit": 0.95, "formation_energy_with_spin_orbit_eV_per_atom": -0.92, "band_gap_with_spin_orbit_eV": 0.0, "states_at_fermi_level_with_spin_orbit_per_eV_per_atom": 0.35, "dimensions_of_bonding": 3, "is_polar": false, "nearest_neighbours_Å": {"Ba–Sn": 3.6, "Ba–Sb": 3.62}, "neighbours": {"Ba": "2 Sn at 3.60 Å, 2 Sb at 3.62 Å and 6 Ba at 4.13 to 4.20 Å", "Sn": "8 Ba at 3.60 Å [cube]", "Sb": "8 Ba at 3.62 Å [cube]"}, "lowest_mixture_of_other_formulas": [{"formula": "Ba2Sn", "space_group": "Pnma", "share_of_atoms": 0.5, "formation_energy_eV_per_atom": -0.769, "structure_is_from": "the Materials Project"}, {"formula": "Ba5Sb3", "space_group": "P6_3/mcm", "share_of_atoms": 0.444, "formation_energy_eV_per_atom": -1.255, "structure_is_from": "the Materials Project"}, {"formula": "Ba", "share_of_atoms": 0.056}], "energy_above_that_mixture_meV_per_atom": 25}, "notes_on_the_results": {"notes": ["The relaxed crystal is itself among the listed phases, one from Alexandria.", "DFT often gives a metal weak moments that the real one lacks, so this one's may not be real."]}, "run_times": {"relaxation_and_ground_state": ["The learned potential PET-MAD, first guess at the structure, which DFT may not use (12 atoms): 16 s on 4 vCPUs (AMD EPYC).", "r²SCAN single point, 6 runs (12 atoms): from 10 s (75 k-points, light settings) to 67 s (75 k-points, spin-polarised, light settings) on 4 vCPUs (AMD EPYC), summing to 3.0 min.", "r²SCAN single point, 3 runs (12 atoms, 75 k-points, spin-polarised, light settings): 19 to 29 s each on 16 vCPUs, summing to 67 s.", "r²SCAN relaxation, 5 runs (12 atoms): from 11 s (75 k-points, 4 steps) to 21 s (147 k-points, spin-polarised, 3 steps) on 16 vCPUs (AMD EPYC), summing to 73 s.", "r²SCAN single point with band energies, 2 runs (12 atoms, 147 k-points, spin-polarised): 16 s (bands at 6 k-points) and 42 s (bands at 61 k-points) on 16 vCPUs (AMD EPYC).", "r²SCAN single point with density of states (12 atoms, 32 k-points, 256-point k-mesh for the density of states, spin-polarised): 20 s on 16 vCPUs (AMD EPYC).", "r²SCAN+SOC single point with density of states (12 atoms, 32 k-points, 256-point k-mesh for the density of states): 53 s on 16 vCPUs (AMD EPYC).", "Together these used 86 vCPU-minutes."]}}